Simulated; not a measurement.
{"formula": "MgS", "space_group": "R3m", "property": "electric field gradients and quadrupole couplings", "method": {"name": "r²SCAN", "program": "dft", "known_error": "In our tests on 74 crystals, 83 quadrupole couplings of various elements lay typically 10% from the measured ones, and within 25% four times in five, though small ones can be far off."}, "notes": ["The gradients are for atoms at rest. Vzz is the tensor's principal value of largest size. A coupling is the size of eQVzz/h, for the isotope's tabulated quadrupole moment Q (Stone, IAEA, INDC(NDS)-0833, 2021). A site's number counts its element's sites in the structure's order.", "The remaining notes are on the crystal's structure and ground state.", "The gap in r²SCAN is typically 20 to 30% too narrow, by our tests."], "structure": {"cell": {"a": 4.022, "c": 48.572}, "sites": [["Mg", "3a", 0, 0, 0], ["Mg", "3a", 0, 0, 0.1332], ["Mg", "3a", 0, 0, 0.2663], ["Mg", "3a", 0, 0, 0.3999], ["Mg", "3a", 0, 0, 0.5331], ["S", "3a", 0, 0, 0.0505], ["S", "3a", 0, 0, 0.1837], ["S", "3a", 0, 0, 0.317], ["S", "3a", 0, 0, 0.4505], ["S", "3a", 0, 0, 0.5836]], "relaxed_in": "r²SCAN", "starting_structure": "a calculated one from the Alexandria database"}, "values": {"sites": {"Mg1": {"Vzz_1e21_V_per_m2": 0.073, "asymmetry": 0.0, "Vzz_axis": "along c (towards a neighbouring S)", "isotope": "25Mg", "quadrupole_coupling_size_MHz": 0.35, "highest_NQR_line_MHz": 0.105}, "Mg2": {"Vzz_1e21_V_per_m2": 0.11, "asymmetry": 0.0, "Vzz_axis": "along c (towards a neighbouring S)", "isotope": "25Mg", "quadrupole_coupling_size_MHz": 0.532, "highest_NQR_line_MHz": 0.16}, "Mg3": {"Vzz_1e21_V_per_m2": 0.192, "asymmetry": 0.0, "Vzz_axis": "along c (towards a neighbouring S)", "isotope": "25Mg", "quadrupole_coupling_size_MHz": 0.926, "highest_NQR_line_MHz": 0.278}, "Mg4": {"Vzz_1e21_V_per_m2": 0.11, "asymmetry": 0.0, "Vzz_axis": "along c (towards a neighbouring S)", "isotope": "25Mg", "quadrupole_coupling_size_MHz": 0.531, "highest_NQR_line_MHz": 0.159}, "Mg5": {"Vzz_1e21_V_per_m2": 0.099, "asymmetry": 0.0, "Vzz_axis": "along c (towards a neighbouring S)", "isotope": "25Mg", "quadrupole_coupling_size_MHz": 0.478, "highest_NQR_line_MHz": 0.143}, "S1": {"Vzz_1e21_V_per_m2": -0.069, "asymmetry": 0.0, "isotope": "33S", "quadrupole_coupling_size_MHz": 0.116, "highest_NQR_line_MHz": 0.058}, "S2": {"Vzz_1e21_V_per_m2": -0.067, "asymmetry": 0.0, "isotope": "33S", "quadrupole_coupling_size_MHz": 0.113, "highest_NQR_line_MHz": 0.057}, "S3": {"Vzz_1e21_V_per_m2": -0.072, "asymmetry": 0.0, "isotope": "33S", "quadrupole_coupling_size_MHz": 0.121, "highest_NQR_line_MHz": 0.061}, "S4": {"Vzz_1e21_V_per_m2": -0.069, "asymmetry": 0.0, "isotope": "33S", "quadrupole_coupling_size_MHz": 0.116, "highest_NQR_line_MHz": 0.058}, "S5": {"Vzz_1e21_V_per_m2": -0.28, "asymmetry": 0.0, "isotope": "33S", "quadrupole_coupling_size_MHz": 0.462, "highest_NQR_line_MHz": 0.231}}}, "ground_state": {"method": "r²SCAN", "program": "dft", "energy_above_hull_meV_per_atom": 24, "magnetic_order": "none"}, "notes_on_the_results": {"notes": ["The remaining notes are on the crystal's structure and ground state.", "The crystal lies 24 meV per atom above another structure of this formula, a measured one (COD 9008672) in space group Fm-3m."]}, "run_times": {"this_property": ["r²SCAN single point with electric field gradients (10 atoms, 196 k-points): 9 s on 4 vCPUs (AMD EPYC)."]}}